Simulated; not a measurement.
{"material": "amorphous Al₅₀Ta₅₀ oxide", "nominal_atomic_percent": {"Al": 16.67, "O": 66.67, "Ta": 16.67}, "how_its_cells_were_made": "The learned potential PET-MAD-S 1.6 cooled 6 melts of about 102 atoms (starting temperature 3900 to 4300 K) at 85 to 96 K/ps, with its pressure corrected to DFT's, to 45% of their starting temperature, and then to 300 K in a few ps. VASP, in r²SCAN+rVV10 without spin, then relaxed each glass's atoms and volume at 0 K. Springs kept the hot anions from pairing. So fast a quench leaves more disorder than a real glass has, and the composition may really crystallise or unmix.", "cell": "Number 6 of 6. One cell's values scatter about the glass's.", "atoms_in_the_cell": {"Al": 17, "O": 68, "Ta": 17}, "structure": {"method": "A learned potential's quench, last relaxed in r²SCAN+rVV10 by our DFT code.", "cubic_cell_side_angstrom": 11.031, "positions_angstrom": {"Al": [[1.46, 3.95, 8.82], [5.96, 2.82, 8.91], [8.9, 3.98, 2.78], [6.12, 7.48, 3.04], [1.07, 5.82, 4.77], [10.13, 1.92, 10.43], [5.66, 9.08, 6.77], [7.28, 1.94, 0.73], [9.1, 5.0, 10.64], [4.06, 7.85, 9.5], [1.86, 10.62, 2.98], [8.1, 7.84, 5.77], [2.37, 6.47, 7.32], [4.08, 0.53, 5.2], [5.22, 6.59, 5.54], [8.52, 6.68, 1.46], [7.95, 10.75, 10.07]], "O": [[10.28, 2.95, 3.01], [1.53, 4.81, 10.38], [6.79, 7.23, 4.65], [6.29, 10.66, 10.59], [2.8, 10.25, 4.57], [1.52, 7.08, 1.61], [6.14, 2.9, 10.76], [0.8, 6.19, 6.48], [5.46, 3.71, 2.75], [8.83, 6.37, 6.44], [4.74, 1.52, 8.96], [10.63, 6.12, 3.91], [0.35, 1.69, 0.7], [3.01, 7.05, 10.79], [4.48, 6.99, 3.53], [0.61, 8.7, 10.55], [9.32, 5.17, 1.61], [4.28, 5.01, 0.75], [1.67, 7.47, 4.37], [7.67, 3.33, 1.66], [6.77, 0.78, 1.89], [6.79, 6.28, 1.94], [7.38, 9.33, 6.43], [10.65, 0.93, 9.04], [9.58, 8.56, 5.05], [10.01, 3.58, 10.5], [10.92, 6.7, 8.85], [1.53, 4.56, 2.27], [5.06, 9.42, 8.41], [7.82, 4.17, 4.17], [5.34, 4.71, 5.51], [4.3, 2.43, 5.28], [2.22, 2.67, 6.9], [8.13, 7.68, 8.88], [3.17, 9.19, 2.37], [1.63, 1.34, 3.28], [2.02, 4.31, 4.78], [9.1, 0.49, 6.03], [2.94, 7.76, 8.21], [0.66, 0.23, 6.71], [3.78, 9.24, 10.64], [10.26, 9.14, 7.99], [5.93, 4.5, 8.45], [9.4, 6.8, 10.96], [6.06, 7.06, 7.11], [5.97, 9.07, 2.35], [2.59, 0.03, 9.41], [6.93, 1.67, 4.89], [0.51, 9.51, 3.06], [1.78, 10.65, 1.07], [8.13, 10.98, 8.34], [8.53, 1.24, 10.77], [7.28, 5.29, 10.76], [6.87, 2.04, 7.59], [5.55, 7.0, 9.78], [4.6, 0.43, 3.43], [9.04, 8.0, 2.43], [3.48, 6.08, 5.96], [2.66, 2.66, 1.06], [3.33, 0.32, 6.83], [2.74, 4.79, 7.88], [4.51, 8.41, 5.61], [9.06, 9.6, 10.67], [5.53, 10.82, 6.02], [4.12, 0.57, 0.49], [8.67, 5.16, 8.81], [11.01, 3.99, 7.86], [1.84, 2.33, 9.44]], "Ta": [[2.39, 5.49, 0.79], [10.01, 10.91, 7.58], [2.08, 8.63, 0.6], [4.63, 10.8, 9.63], [6.18, 3.35, 4.43], [2.23, 1.21, 0.03], [10.13, 5.63, 7.59], [7.24, 0.59, 6.47], [9.81, 8.2, 9.69], [10.5, 8.02, 3.59], [5.28, 10.76, 1.9], [3.34, 4.02, 6.03], [6.07, 4.54, 1.02], [0.93, 2.74, 2.3], [1.98, 1.03, 7.76], [6.81, 6.19, 8.71], [3.26, 8.38, 4.15]]}}, "density": {"method": "The volume that VASP's r²SCAN+rVV10 gave after the learned potential's quench.", "known_error": "It was 4% from the measured density (root mean square) in 45 oxide glasses and dense films.", "g_per_cm3": 5.72}, "thermal_conductivity": {"method": "Calculated by the harmonic theory of Allen and Feldman, in r²SCAN+rVV10 without spin, by our plane-wave PAW DFT code. That relaxed the cell's atoms again at its volume, to 0.003 eV/Å, and found its force constants by perturbation theory, at 500 eV and Γ. They were interpolated to 4×4×4 wavevectors, with the long-ranged forces of the Born charges. A mode's diffusivity sums its couplings to the others by the heat flux, and we gave that sum's delta function a Gaussian's standard deviation of 1.2 meV, which is four spacings of the lower half of the modes. The modes have Bose–Einstein statistics, and the structure is frozen at every temperature. Anharmonicity, the long free paths of sound waves, any electrons' heat and a film's interfaces are left out.", "known_error": "It usually reads low, and it failed its check on films. For about 55 bulk oxide glasses at room temperature, it gave a median 0.8 of the measured value, and 0.65 to 1.1 for eight in ten. About a quarter of those were measured as diffusivities, which we multiplied by our own heat capacities. For 19 oxide and nitride films the median was 0.8 too, but that range was 0.5 to 1.6, and it predicted the changes between one laboratory's films no better than assuming none. In–Zn and In–Ga–Zn oxides read 0.45 to 0.75, and no oxide of Hf or Zr could be checked. Other temperatures are nearly unchecked, and the cold values can be much lower still, as Si₃N₄'s was at 100 K.", "at_300_k_w_per_m_k": 0.728, "along_x_y_and_z_at_300_k_w_per_m_k": [0.698, 0.778, 0.708], "by_temperature_w_per_m_k": {"100 K": 0.35, "150 K": 0.489, "200 K": 0.592, "250 K": 0.67, "300 K": 0.728, "400 K": 0.806, "500 K": 0.852, "600 K": 0.881}}, "dielectric_response": {"method": "Perturbation theory in r²SCAN+rVV10 by our DFT code, on a shifted 2×2×2 mesh, with the ions' part from the harmonic modes at Γ. One soft mode can dominate that part in a cell.", "known_error": "These weren't themselves checked against measurements. In 356 oxide cells both constants were a median 2% above those of a method in VASP, whose static constant erred by about 25% against measured oxides. That one was 1.6 to 1.8 times too high for five of nine films with much La or Zr, and only 0.4 to 0.6 of the four highest measured constants, those of Nb₂O₅, SrTa₂O₆, LaLuO₃ and a bismuth borate.", "electronic_dielectric_constant": 3.46, "static_dielectric_constant": 12.3, "mean_born_charges_e": {"Al": 3.07, "O": -2.11, "Ta": 5.37}}, "run_times": ["r²SCAN+rVV10 relaxation, perturbation theory with a field and Allen–Feldman sums in our DFT code (102 atoms): 491 s on 16 vCPUs (AMD EPYC)."]}